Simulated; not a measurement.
{"formula": "BaAgNbSe4", "space_group": "P2_1/m", "property": "electronic permittivity and Born charges", "method": {"name": "HSE06 perturbation theory, with the ions held, on the structure from r²SCAN+rVV10", "program": "dft", "known_error": "In our tests of HSE06 on 19 crystals without moments, the electronic permittivity was typically 2% from the measured one, and at worst 35% too low."}, "notes": ["The indices and the reflectance, at normal incidence, hold well below the gap and above the vibrations, and the polarisability is by Clausius and Mossotti's relation. A single permittivity is a mean over directions, and the single index and the reflectance follow from the mean electronic permittivity. The principal indices are listed lowest first, and the birefringence is their spread.", "Tensors have x along a and y in the plane of a and b, and a Born tensor is that of the atom at its site's listed position, with a row for each direction of the field. An element's sites are numbered in the structure's order.", "The structure's stability wasn't tested in HSE06.", "The remaining notes are on the crystal's structure and ground state.", "r²SCAN+rVV10 puts Cu's and Ag's filled d levels too high, so such a compound's gap is typically 0.6 to 1.1 eV too narrow, and can close."], "caution": "Some of these results are doubtful; see the notes after them.", "values": {"electronic_permittivity": 6.26, "refractive_index": 2.5, "principal_refractive_indices": [2.434, 2.466, 2.602], "birefringence": 0.168, "reflectance_below_the_gap": 0.184, "electronic_polarisability_Å3_per_formula_unit": 30.4, "electronic_permittivity_tensor": [[6.65, 0, 0.26], [0, 5.92, 0], [0.26, 0, 6.2]], "born_charges_e": [{"site": "Ag", "mean": 0.79, "tensor": [[0.91, 0, -0.09], [0, 0.71, 0], [-0.04, 0, 0.75]]}, {"site": "Ba", "mean": 3.06, "tensor": [[2.59, 0, 0.37], [0, 2.78, 0], [-0.06, 0, 3.82]]}, {"site": "Nb", "mean": 2.77, "tensor": [[3.24, 0, 0.42], [0, 2.36, 0], [0.69, 0, 2.7]]}, {"site": "Se1", "mean": -1.9, "tensor": [[-2.36, 0, 0.95], [0, -0.99, 0], [0.88, 0, -2.34]]}, {"site": "Se2", "mean": -1.61, "tensor": [[-1.33, 0, -1.44], [0, -0.51, 0], [-1.11, 0, -3.0]]}, {"site": "Se3", "mean": -1.56, "tensor": [[-1.53, -0.81, -0.1], [-0.4, -2.17, -0.56], [-0.18, -0.41, -0.97]]}]}, "structure": {"cell": {"a": 6.259, "b": 7.461, "c": 8.871, "beta": 104.79}, "sites": [["Ag", "2e", 0.1966, 0.25, 0.3533], ["Ba", "2e", 0.262, 0.25, 0.9206], ["Nb", "2e", 0.6958, 0.25, 0.3109], ["Se", "2e", 0.8526, 0.25, 0.0857], ["Se", "2e", 0.9611, 0.25, 0.5576], ["Se", "4f", 0.4562, -0.0065, 0.2737]], "relaxed_in": "r²SCAN+rVV10", "starting_structure": "a calculated one from the Alexandria database"}, "ground_state": {"method": "r²SCAN+rVV10", "program": "dft", "energy_above_hull_meV_per_atom": 70, "magnetic_order": "none"}, "notes_on_the_results": {"notes": ["Those differ slightly, which adds to the error of any difference between the runs, and can by itself fail a check.", "The field's first k-mesh was too coarse, so HSE06's response is from a finer one."]}, "run_times": {"this_property": ["HSE06 single point (14 atoms, 12 k-points): 32 s on 16 vCPUs (Intel Xeon).", "HSE06 DFPT permittivity and Born charges with their ground state (14 atoms, 12 k-points): 17 min on 16 vCPUs (Intel Xeon).", "r²SCAN DFPT permittivity and Born charges with their ground state (14 atoms, 12 k-points): 2.8 min on 16 vCPUs (Intel Xeon).", "r²SCAN DFPT permittivity and Born charges with their ground state (14 atoms, 36 k-points, further k-points of its own for the field's response): 34 s on 16 vCPUs (Intel Xeon).", "HSE06 DFPT permittivity and Born charges with their ground state (14 atoms, 54 k-points, further k-points of its own for the field's response): 5.6 min on 32 vCPUs (Intel Xeon).", "Together these used 8.4 vCPU-hours."]}}